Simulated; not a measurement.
{"formula": "Pd5Cu3", "space_group": "Cmmm", "property": "electric field gradients and quadrupole couplings", "method": {"name": "r²SCAN", "program": "our DFT code", "known_error": "In our tests on 74 crystals, 83 quadrupole couplings of various elements lay typically 10% from the measured ones, and within 25% four times in five, though small ones can be far off."}, "notes": ["The gradients are for atoms at rest. Vzz is the tensor's principal value of largest size. A coupling is the size of eQVzz/h, for the isotope's tabulated quadrupole moment Q (Stone, IAEA, INDC(NDS)-0833, 2021). A site's number counts its element's sites in the structure's order."], "caution": "Some of these results are doubtful; see the notes after them.", "structure": {"cell": {"a": 7.433, "b": 7.705, "c": 3.836}, "sites": [["Pd", "2a", 0, 0, 0], ["Pd", "4e", 0.25, 0.25, 0], ["Pd", "4h", 0.2641, 0, 0.5], ["Cu", "2b", 0.5, 0, 0], ["Cu", "4j", 0, 0.2452, 0.5]], "relaxed_in": "r²SCAN", "starting_structure": "a calculated one from the Open Quantum Materials Database"}, "values": {"sites": {"Pd1": {"Vzz_1e21_V_per_m2": 1.52, "asymmetry": 0.17, "isotope": "105Pd", "quadrupole_coupling_size_MHz": 24.2, "highest_NQR_line_MHz": 7.21}, "Pd2": {"Vzz_1e21_V_per_m2": -0.91, "asymmetry": 0.79, "isotope": "105Pd", "quadrupole_coupling_size_MHz": 14.4, "highest_NQR_line_MHz": 3.96}, "Pd3": {"Vzz_1e21_V_per_m2": -1.29, "asymmetry": 0.07, "isotope": "105Pd", "quadrupole_coupling_size_MHz": 20.6, "highest_NQR_line_MHz": 6.17}, "Cu1": {"Vzz_1e21_V_per_m2": -0.54, "asymmetry": 0.37, "Vzz_axis": "along a", "isotope": "63Cu", "quadrupole_coupling_size_MHz": 2.87, "highest_NQR_line_MHz": 1.47}, "Cu2": {"Vzz_1e21_V_per_m2": -0.59, "asymmetry": 0.37, "Vzz_axis": "along a", "isotope": "63Cu", "quadrupole_coupling_size_MHz": 3.12, "highest_NQR_line_MHz": 1.6}}}, "ground_state": {"method": "r²SCAN", "program": "our DFT code", "energy_above_hull_meV_per_atom": 15, "magnetic_order": "none"}, "notes_on_the_results": {"notes": ["At Cu1, a coarser mesh of k-points changes the gradient by 5%.", "At Cu2, a coarser mesh of k-points changes the gradient by 12%.", "By Löwdin's projections, Cu1's d orbitals hold 9.77 electrons, and dxy + dx²−y² − (dxz + dyz)/2 − dz² is +0.01, with z along the axis of Vzz; Cu2's d orbitals hold 9.77 electrons, and dxy + dx²−y² − (dxz + dyz)/2 − dz² is 0.00, with z along the axis of Vzz. These counts move charge from anions to cations, so they compare only between sites with like neighbours, and to about 0.03 electron. A positive imbalance makes Vzz more positive, but uneven p orbitals, which aren't counted, often outweigh it.", "The gradient at Pd1, Pd2 and Pd3 is what is left of large parts that cancel. In our repeats of gradients over 0.3 × 10²¹ V/m² that passed our other checks, our DFT code's and VASP's sizes differed by over a quarter at 3 of 36 sites of Pd and 12 of 55 of Pt.", "At Pd1, Pd2 and Pd3, a coarser mesh of k-points may change the gradient by up to a quarter, or by 0.04 × 10²¹ V/m² where it is small."]}, "run_times": {"this_property": ["Our DFT code, r²SCAN single point with electric field gradients, 2 runs (8 atoms): 17 s (1,728 k-points) and 35 s (3,584 k-points) on 16 vCPUs (AMD EPYC).", "Our DFT code, r²SCAN single point (8 atoms, 800 k-points): 43 s on 4 vCPUs (AMD EPYC).", "Together these used 17 vCPU-minutes."]}}